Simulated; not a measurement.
{"formula": "FeV2O4", "space_group": "I4_1/a", "property": "a calculation that gave no result", "of": {"calculation": "a slab", "settings": {"faces": 3, "most_electrons": 3000, "hybrid_electrons": 1650, "states": true, "thickness": 12, "hybrid": true}, "face": "(1 0 1)", "cut": "1 of 2"}, "method": {"name": "a slab, for the crystal as relaxed in r²SCAN+U (U = 2.5 eV on Fe and 1 eV on V)", "program": "dft"}, "notes": ["Those differ slightly, which adds to the error of any difference between the runs, and can by itself fail a check.", "The remaining notes are on the crystal's structure and ground state.", "A non-collinear magnetic order, of which none was calculated, may be lower.", "In our tests on oxides, the gap in r²SCAN with a U missed measured ones by 0.5 eV on average, and was about as often too wide as too narrow.", "r²SCAN+U can choose the wrong magnetic order, or give one to a crystal that really has none.", "With a U, an order of the d orbitals can distort a crystal far more than it really does."], "caution": "The crystal's structure or ground state is in some doubt; see the notes after the results.", "structure": {"origin_choice": 2, "cell": {"a": 5.997, "c": 8.474}, "sites": [["Fe", "4a", 0, 0.25, 0.125], ["V", "8d", 0, 0, 0.5], ["O", "16f", 0.0079, 0.0209, 0.7363]], "relaxed_in": "r²SCAN+U (U = 2.5 eV on Fe and 1 eV on V)", "starting_structure": "a measured one from the Crystallography Open Database"}, "ground_state": {"method": "r²SCAN+U", "program": "dft", "energy_above_hull_meV_per_atom": 0, "magnetic_order": "ferrimagnetic"}, "notes_on_the_results": {"notes": ["The slab of (1 0 1) gave no values. A run needed more time or memory than it was given.", "The remaining notes are on the crystal's structure and ground state.", "The crystal's structure is within 0.1 Å of space group Fd-3m.", "The crystal's relaxation began in space group Fd-3m with 14 atoms in the primitive cell, and didn't keep that symmetry.", "The lowest calculated mixture of competing phases rests on the fitted energy of Fe, with which that metal's compounds are usually off by 0.1 eV for each of its atoms, and seldom by over 0.3. Alloys and other metal-rich compounds of Fe are left out in r²SCAN+U, and one of them might lower the mixture."]}, "run_times": {"this_calculation": ["The learned potential PET-OMat, first guess at the structure, which DFT may not use (14 atoms): 10 s on 4 vCPUs (Intel Xeon).", "The learned potential PET-OMat, screening and relaxations of candidate slabs, 3 runs (at most 96 atoms): from 2.1 min (1 face) to 7.4 min (13 faces) on 16 vCPUs, summing to 14 min.", "r²SCAN+U single point, 2 runs (70 atoms, 16 k-points, spin-polarised, cell with vacuum): 26 min to 1.8 h each on 32 vCPUs.", "r²SCAN+U single point, 11 runs (spin-polarised): from 13 s (14 atoms, 96 k-points) to 10 min (140 atoms, 15 k-points, cell with vacuum) on 16 vCPUs (AMD EPYC), summing to 26 min.", "r²SCAN+U single point (140 atoms, 16 k-points, spin-polarised, cell with vacuum): 7.2 min on 32 vCPUs (AMD EPYC).", "r²SCAN+U single point, out of memory, 3 runs (spin-polarised, cell with vacuum): from 12 s (140 atoms, 9 k-points) to 27 s (70 atoms, 100 k-points) on 32 vCPUs (AMD EPYC), summing to 59 s.", "r²SCAN+U single point, out of memory (70 atoms, 16 k-points, spin-polarised, cell with vacuum): 8 s on 16 vCPUs (AMD EPYC).", "r²SCAN+U relaxation in a fixed cell, 5 runs (spin-polarised): from 86 s (28 atoms, 40 k-points, 6 steps) to 19 min (84 atoms, 4 k-points, cell with vacuum, 19 steps) on 16 vCPUs (AMD EPYC), summing to 28 min.", "r²SCAN+U relaxation in a fixed cell, 2 runs (140 atoms, spin-polarised, cell with vacuum): 15 min (12 k-points, 7 steps) and 16 min (9 k-points, 9 steps) on 32 vCPUs (AMD EPYC).", "r²SCAN+U single point with band energies (140 atoms, 16 k-points, bands at 20 k-points, spin-polarised, cell with vacuum): 12 min on 32 vCPUs (AMD EPYC).", "r²SCAN+U single point with band energies (14 atoms, 48 k-points, bands at 1 k-point, spin-polarised): 17 s on 4 vCPUs (AMD EPYC).", "r²SCAN+U single point with band energies (140 atoms, 15 k-points, bands at 22 k-points, spin-polarised, cell with vacuum): 18 min on 16 vCPUs (AMD EPYC).", "HSE06 single point with band energies (14 atoms, 48 k-points, bands at 5 k-points, spin-polarised): 94 s on 16 vCPUs (AMD EPYC).", "HSE06 single point, with its SCF unconverged, 4 runs (84 atoms, spin-polarised, cell with vacuum): from 17 min (4 k-points) to 23 min (6 k-points) on 32 vCPUs (AMD EPYC), summing to 82 min.", "r²SCAN+U single point, with its SCF unconverged, 3 runs (70 atoms, 16 k-points, spin-polarised, cell with vacuum): 28 to 99 min each on 16 vCPUs (AMD EPYC), summing to 2.8 h.", "r²SCAN+U single point, with its SCF unconverged, 4 runs (spin-polarised, cell with vacuum): from 53 min to 2.7 h (both of those: 140 atoms, 9 k-points) on 32 vCPUs, summing to 7.5 h.", "r²SCAN+U relaxation in a fixed cell (84 atoms, 6 k-points, spin-polarised, cell with vacuum, 13 steps): 2.0 h on 16 vCPUs (AMD EPYC).", "Together these used 482 vCPU-hours."]}}